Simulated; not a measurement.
{"formula": "GaAlSe3", "space_group": "Cmc2_1", "property": "effective masses", "method": {"name": "r²SCAN+rVV10 without spin–orbit coupling or phonons, as the bare bands' conductivity masses, averaged over each edge's carriers at 300 K", "program": "The DFT code and BoltzTraP2 26.3.1", "known_error": "In our tests against HSE06 with spin–orbit coupling, r²SCAN's mean masses were 8% off for the electrons of 12 semiconductors and 13% off for the holes of nine, which were mostly too light."}, "notes": ["The layers lie in the ac plane.", "A carrier's mass is the harmonic mean over directions.", "The distance to the next band is the least at one k-point, among the states within 0.1 eV of the edge.", "Coordinates of k are in the reciprocal axes of the conventional cell.", "The remaining notes are on the crystal's structure and ground state.", "The gap in r²SCAN+rVV10 is typically 20 to 30% too narrow, by our tests."], "values": {"electron_mass_mₑ": 0.42, "electron_masses_by_direction_mₑ": {"along a": 0.28, "along c": 0.34, "along b": 1.5}, "electron_mass_within_layers_mₑ": 0.31, "electron_density_of_states_mass_mₑ": 0.8, "effective_density_of_conduction_states_at_300_K_per_cm3": 1.8e+19, "conduction_bottom_at": "near k = (0, 1, 0.28)", "distance_to_the_next_conduction_band_eV": 0.41, "hole_mass_mₑ": 1.1, "hole_masses_by_direction_mₑ": {"along b": 0.63, "along a": 1.4, "along c": 2.0}, "hole_mass_within_layers_mₑ": 1.6, "hole_density_of_states_mass_mₑ": 2.0, "effective_density_of_valence_states_at_300_K_per_cm3": 6.9e+19, "valence_top_at": "Γ", "distance_to_the_next_valence_band_eV": 0.15}, "structure": {"cell": {"a": 3.782, "b": 19.548, "c": 6.189}, "sites": [["Ga", "4a", 0, 0.1206, 0], ["Al", "4a", 0, 0.3308, 0.0625], ["Se", "4a", 0, 0.1083, 0.3783], ["Se", "4a", 0, 0.2276, 0.7962], ["Se", "4a", 0, 0.4335, 0.3305]], "relaxed_in": "r²SCAN+rVV10", "starting_structure": "a calculated one from the Alexandria database"}, "ground_state": {"method": "r²SCAN+rVV10", "program": "dft", "energy_above_hull_meV_per_atom": 15, "magnetic_order": "none"}, "run_times": {"this_property": ["r²SCAN+rVV10 single point with band energies, 6 runs (10 atoms, 40 k-points): from 8 s (bands at 62 k-points) to 20 s (bands at 320 k-points) on 16 vCPUs (AMD EPYC), summing to 92 s.", "r²SCAN+rVV10 single point with band energies (10 atoms, 40 k-points, bands at 1 k-point): 9 s on 4 vCPUs (AMD EPYC).", "BoltzTraP2, band interpolation and Boltzmann transport (10 atoms, 6 bands, 688 irreducible k-points): 37 s on 4 vCPUs (AMD EPYC).", "Together these used 28 vCPU-minutes."]}}